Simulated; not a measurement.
{"formula": "Am(OH)3", "space_group": "P6_3/m", "property": "orbital make-up of the electronic states", "method": {"name": "r²SCAN, with Löwdin's projections of the states", "program": "our DFT code", "known_error": "In our tests on 61 crystals, our DFT code and VASP agreed within 0.05 eV on a centre and 1 point on a share nine times in ten, but another choice of orbitals often changes a share by 10 to 60% of itself, and typically moves a centre by 0.1 eV, or by 0.3 for an early metal's d and 0.7 for a metal's p."}, "notes": ["Our DFT code projects the states on free atoms' orbitals, made orthogonal by Löwdin's method, and our own script averages over energy, so counts and shares are approximate.", "A shell's centre is the mean energy of the middle 80% of its filled states, over all its element's atoms, and its marks are the means around their 10% and 90% points. Its count includes its share of the bonds, so a formally empty shell has one too.", "What a shell has below the lowest energy that is counted, as in the 2s bands of N, O and F, is left out, so its count can be short.", "Energies are from the valence-band top, and states are counted down to −12 eV. A shell may have gaps between its marks, so its centre is a mean and needn't be a level. Weight in a distant band can pull a mark far out, and the centre too.", "In reality the 5f states of Am are much changed by spin–orbit coupling and by correlation, which are left out, so their figures are only a rough guide.", "The shares of the highest filled and the lowest empty state are means over any states that are degenerate with them. Those within 0.3 eV can differ, since a flatter band nearby can outweigh that state.", "The rest of the states lies in shells that aren't named, such as most elements' outer s, or in no orbital, as between the atoms. Most metals' empty p shells aren't projected on, so their neighbours' counts and shares take in part of that weight.", "The d shell of Am is wide enough to take in part of the neighbours' states, so its weight in the filled states can be too high.", "The remaining notes are on the crystal's structure and ground state.", "Nearly all the compounds of Am from which the hull is built are copies of like elements' compounds, so a missing competing phase is likelier than usual.", "A partly filled 5f shell has several states in r²SCAN, and a calculation can end in one that is up to 0.1 eV per atom above the lowest, with another gap and another ranking of the magnetic orders. In our tests against measurement, r²SCAN bound trivalent americium too weakly, by about 0.8 eV for each Am atom, and tetravalent by 0.4. So it can make americium divalent where it really isn't.", "The ground state's moments on americium are the spins alone, without the orbital moments that spin–orbit coupling brings. In trivalent americium, the usual kind, the orbital moment cancels the spin, so americium may really have no moment.", "r²SCAN puts the filled 5f levels of americium too high and the empty ones too low, so the real gap may be much wider than r²SCAN's, as it was by 1.5 to 2 eV in our tests of three dioxides.", "The ground state's two gaps alone don't show whether spin–orbit coupling has inverted the bands.", "With spin–orbit coupling a gap in r²SCAN is usually too narrow, unless the bands are inverted, so it needn't be nearer the real one than the gap without.", "r²SCAN can choose the wrong magnetic order, or give one to a crystal that really has none."], "caution": "The crystal's structure or ground state is in some doubt; see the notes after the results.", "structure": {"cell": {"a": 6.421, "c": 3.727}, "sites": [["Am", "2c", "1/3", "2/3", 0.25], ["O", "6h", 0.3922, 0.0824, 0.25], ["H", "6h", 0.274, 0.1329, 0.25]], "relaxed_in": "r²SCAN", "starting_structure": "a guess, made by putting other elements into another crystal's structure, with its cell estimated from like compounds, by learned potentials and a fit to DFT's volumes"}, "values": {"filled_shells": {"Am 6d": {"electrons_per_atom": 1.1, "centre_eV": -4.88, "lower_mark_eV": -7.6, "upper_mark_eV": -2.9}, "Am 5f": {"electrons_per_atom": 6.2, "centre_eV": -0.55, "lower_mark_eV": -2.1, "upper_mark_eV": -0.1}, "O 2p": {"electrons_per_atom": 4.9, "centre_eV": -4.45, "lower_mark_eV": -7.5, "upper_mark_eV": -2.7}, "H 1s": {"electrons_per_atom": 0.3, "centre_eV": -7.22, "lower_mark_eV": -7.8, "upper_mark_eV": -5.9}}, "shares_within_0.3_eV_of_the_valence_band_top_percent": {"Am 5f": 92, "O 2p": 6, "Am 6d": 1, "the rest": 1}, "shares_within_0.3_eV_of_the_conduction_band_bottom_percent": {"Am 5f": 92, "O 2p": 5, "Am 6d": 1, "the rest": 1}, "shares_of_the_highest_filled_state_percent": {"Am 5f": 86, "O 2p": 10, "Am 6d": 2, "the rest": 2}, "shares_of_the_lowest_empty_state_percent": {"Am 5f": 92, "O 2p": 4, "Am 6d": 2, "the rest": 2}}, "ground_state": {"method": "r²SCAN", "program": "our DFT code", "energy_above_hull_meV_per_atom": 0, "magnetic_order": "antiferromagnetic"}, "notes_on_the_results": {"notes": ["The remaining notes are on the crystal's structure and ground state.", "In its magnetic order, a distortion strains the crystal by up to 0.7% and shifts atoms by up to 0.06 Å, which is averaged out in the structure that is given."]}, "run_times": {"this_property": ["Our DFT code, r²SCAN single point with density of states (28 atoms, 120 k-points, 675-point k-mesh for the density of states, spin-polarised): 2.7 min on 16 vCPUs (Intel Xeon)."]}}